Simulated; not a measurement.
{"formula": "Ca2N2I", "space_group": "C2/c", "property": "relaxed structure and formation energy", "method": {"name": "r²SCAN", "program": "dft", "known_error": "On compounds other than oxides and halides in our tests, it missed measured formation enthalpies by 0.06 eV per atom and volumes by 1.6% on average. Its competing phases and elements may have used any of our builds. Put on one zero, their energies agreed within 0.13 meV per atom in nine of ten, but about one magnetic run in fifty ended in another state."}, "notes": ["A learned potential took the relaxation's first steps, and DFT finished it. No distortion of lower symmetry was looked for, except any that an order of spins or orbitals brings, so the crystal may be unstable against one.", "The values with spin–orbit coupling rest on a further run, with no atom moved and the spins started along c. All the others leave it out.", "The hull is built from a list of measured and predicted phases of these elements, in the same method. Most of those were relaxed by a learned potential and then loosely by DFT, which in a few left the potential's cell as it was.", "The formation energy is relative to fcc Ca, N₂ molecules and solid I₂.", "Our list of phases has no other structure of this formula, so none was compared.", "Its gap is called direct or indirect in the zone of the magnetic cell, which is twice as large as the crystal's primitive cell and folds its bands.", "r²SCAN can choose the wrong magnetic order, or give one to a crystal that really has none."], "caution": "Some of these results are doubtful; see the notes after them.", "values": {"formation_energy_eV_per_atom": -1.1, "energy_above_hull_meV_per_atom": 23, "cohesive_energy_eV_per_atom": 4.1, "band_gap_eV": 0.21, "gap_is_direct": false, "least_direct_gap_eV": 0.41, "density_g_per_cm3": 3.87, "volume_Å3_per_atom": 20.17, "magnetic_order": "antiferromagnetic", "kind_of_order_is_decided_in_this_method": true, "net_moment_μB_per_formula_unit": 0.0, "formation_energy_with_spin_orbit_eV_per_atom": -1.094, "band_gap_with_spin_orbit_eV": 0.22, "dimensions_of_bonding": 3, "is_polar": false, "nearest_neighbours_Å": {"N–N": 1.33, "Ca–N": 2.24, "Ca–I": 3.25}, "neighbours": {"Ca": "5 N at 2.24 to 2.81 Å, 3 I (1 at 3.25, 1 at 3.31 and 1 at 3.40 Å) and 2 Ca at 3.34 Å", "N": "1 N at 1.33 Å and 5 Ca at 2.24 to 2.81 Å", "I": "6 Ca (2 at 3.25, 2 at 3.31 and 2 at 3.40 Å)"}, "lowest_mixture_of_other_formulas": [{"formula": "CaN2", "space_group": "I4/mmm", "share_of_atoms": 0.45, "formation_energy_eV_per_atom": -0.648, "structure_is_from": "the Materials Project"}, {"formula": "Ca2NI", "space_group": "P6_3/mmc", "share_of_atoms": 0.4, "formation_energy_eV_per_atom": -1.38, "structure_is_from": "the Materials Project"}, {"formula": "CaI2", "space_group": "P-3m1", "share_of_atoms": 0.15, "formation_energy_eV_per_atom": -1.866, "structure_is_from": "the Materials Project"}], "energy_above_that_mixture_meV_per_atom": 23}, "structure": {"cell": {"a": 14.959, "b": 4.131, "c": 6.667, "beta": 101.64}, "sites": [["Ca", "8f", 0.1625, 0.2167, 0.1669], ["N", "8f", 0.2247, 0.3676, 0.527], ["I", "4e", 0, 0.7461, 0.25]], "relaxed_in": "r²SCAN", "before_relaxation": {"source": "a calculated one from the Alexandria database", "space_group": "C2/c", "cell": {"a": 14.977, "b": 4.152, "c": 6.725, "beta": 101.02}, "sites": [["Ca", "8f", 0.1636, 0.208, 0.1578], ["N", "8f", 0.2275, 0.3745, 0.5272], ["I", "4e", 0, 0.7446, 0.25]]}}, "notes_on_the_results": {"notes": ["Through its 5 N and 3 I, Ca shares faces with 4 Ca, edges with 10 Ca, and corners with 3 Ca.", "The relaxed crystal is itself among the listed phases, one from Alexandria.", "In its magnetic order, a distortion shifts atoms by up to 0.01 Å, which is averaged out in the structure that is given.", "Spin–orbit coupling changes the gap by at most a third, and on average narrows the direct gaps by under a third of the least one, so the bands are taken not to be inverted by it.", "In r²SCAN, a gap as narrow as this crystal's is often half the real one, or less."]}, "run_times": {"relaxation_and_ground_state": ["The learned potential PET-MAD, first guess at the structure, which DFT may not use (10 atoms): 14 s on 4 vCPUs (AMD EPYC).", "r²SCAN single point, 11 runs: from 9 s (10 atoms, 200 k-points, light settings) to 60 s (20 atoms, 96 k-points, spin-polarised, light settings) on 4 vCPUs, summing to 5.7 min.", "r²SCAN single point (10 atoms, 540 k-points): 15 s on 16 vCPUs (AMD EPYC).", "r²SCAN relaxation (10 atoms, 200 k-points, 7 steps): 29 s on 4 vCPUs (Intel Xeon 6975P-C).", "r²SCAN relaxation, 3 runs (20 atoms, spin-polarised): from 29 s (48 k-points, 5 steps) to 69 s (280 k-points, 2 steps) on 16 vCPUs (AMD EPYC), summing to 2.4 min.", "r²SCAN single point with band energies (20 atoms, 280 k-points, bands at 185 k-points, spin-polarised): 9 s on one H100 GPU.", "r²SCAN single point with band energies, 2 runs (20 atoms, 280 k-points, spin-polarised): 1.9 min (bands at 37 k-points) and 2.5 min (bands at 15 k-points) on 16 vCPUs.", "r²SCAN single point with band energies (20 atoms, 36 k-points, bands at 15 k-points, spin-polarised): 50 s on 4 vCPUs (Intel Xeon 6975P-C).", "r²SCAN+SOC single point with band energies (20 atoms, 36 k-points, bands at 15 k-points): 11 min on 4 vCPUs (AMD EPYC).", "r²SCAN+SOC single point with band energies (20 atoms, 36 k-points, with a search for the band edges over many further k-points): 1.7 min on one H100 GPU.", "Together these used 3.1 vCPU-hours and 1.9 min of an H100."]}}